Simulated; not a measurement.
{"series": "Core levels of the products of the adsorption of NbCl5 on the metals, nitrides and oxides that meet in selective deposition", "what_changes": "the surface", "about": "These values are gathered from the members' own records, and the series may have further members that aren't given here. A pair of members is compared in the methods that have both. The methods disagree on it if two put it in opposite orders, each by more than any stated margin, and it's otherwise too close to tell if one is within that margin. Signs are counted likewise. A percentage is null where the mean size is within the margin. Agreement between methods doesn't show that they're right.", "quantities": [{"quantity": "Nb 3d5/2 binding energy from the Fermi level, in eV", "methods_and_checks": ["Plane-wave PAW DFT in VASP 6.6.1, as the difference of total energies with and without a core hole, corrected on a surface for the hole's periodic images. Each functional takes the same structure, which r²SCAN+rVV10 in our DFT code relaxed, mostly from a learned potential's proposal. Each element's binding energies are tied to one measured line, so the functionals' agreement on their size shows little, and it's their changes between members that test them. The runs have a frozen core, and on our test molecules r²SCAN's 2p shifts of Al, Si, P and S were on average 6 to 7% larger than all-electron PySCF's, by up to 0.6 eV, and some metals' were off by as large a share or more. A small shift whose initial- and final-state parts nearly cancel can be off by a larger one. A member with unlike atoms of an element gives the sort that its note names. Unless the quantity names an element, that atom can be of another element from one member to the next, as the one that binds comes first. Outside metals each face has its own zero, its vacuum level, so a change of binding energy between faces includes that of their potentials, and spectra wouldn't show it as it stands. Members can differ in their site and coverage, and their own records have the known errors."], "members": [{"member": "bare Mo(110)", "note": "3d5/2 of Nb in Cl2Nb, bonded to 2 Cl, and to 4 Mo of the surface; its sort is unchecked against measurements", "r²SCAN": 203.41, "RPBE": 203.28, "PBEsol": 203.28}, {"member": "bare W(110)", "note": "3d5/2 of Nb in Cl2Nb, bonded to 2 Cl, and to 4 W of the surface; its sort is unchecked against measurements", "r²SCAN": 203.36, "RPBE": 203.24, "PBEsol": 203.24}], "agreement": {"margin": 0.1, "all methods": {"on_each_member's_sign": {"agree": 2, "disagree": 0}, "on_each_pair's_order": {"agree": 0, "disagree": 0, "too_close_to_tell": 1}}, "RPBE against r²SCAN": {"on_each_member's_sign": {"agree": 2, "disagree": 0}, "on_each_pair's_order": {"agree": 0, "disagree": 0, "too_close_to_tell": 1}, "mean_difference": -0.125, "mean_absolute_difference_as_percent_of_the_mean_size": 0.1, "mean_absolute_difference_in_changes_between_members_as_percent_of_their_mean_size": null}, "PBEsol against r²SCAN": {"on_each_member's_sign": {"agree": 2, "disagree": 0}, "on_each_pair's_order": {"agree": 0, "disagree": 0, "too_close_to_tell": 1}, "mean_difference": -0.125, "mean_absolute_difference_as_percent_of_the_mean_size": 0.1, "mean_absolute_difference_in_changes_between_members_as_percent_of_their_mean_size": null}}}, {"quantity": "shift from free NbCl5's Nb bonded to 5 Cl, in eV", "methods_and_checks": ["Plane-wave PAW DFT in VASP 6.6.1, as the difference of total energies with and without a core hole, corrected on a surface for the hole's periodic images. Each functional takes the same structure, which r²SCAN+rVV10 in our DFT code relaxed, mostly from a learned potential's proposal. Each element's binding energies are tied to one measured line, so the functionals' agreement on their size shows little, and it's their changes between members that test them. The runs have a frozen core, and on our test molecules r²SCAN's 2p shifts of Al, Si, P and S were on average 6 to 7% larger than all-electron PySCF's, by up to 0.6 eV, and some metals' were off by as large a share or more. A small shift whose initial- and final-state parts nearly cancel can be off by a larger one. A member with unlike atoms of an element gives the sort that its note names. Unless the quantity names an element, that atom can be of another element from one member to the next, as the one that binds comes first. Outside metals each face has its own zero, its vacuum level, so a change of binding energy between faces includes that of their potentials, and spectra wouldn't show it as it stands. Members can differ in their site and coverage, and their own records have the known errors."], "members": [{"member": "bare Mo(110)", "note": "3d5/2 of Nb in Cl2Nb, bonded to 2 Cl, and to 4 Mo of the surface; counted from free NbCl5's Nb bonded to 5 Cl; its sort is unchecked against measurements", "r²SCAN": -6.67, "RPBE": -6.45, "PBEsol": -6.12}, {"member": "bare W(110)", "note": "3d5/2 of Nb in Cl2Nb, bonded to 2 Cl, and to 4 W of the surface; counted from free NbCl5's Nb bonded to 5 Cl; its sort is unchecked against measurements", "r²SCAN": -6.43, "RPBE": -6.25, "PBEsol": -5.97}], "agreement": {"margin": 0.1, "all methods": {"on_each_member's_sign": {"agree": 2, "disagree": 0}, "on_each_pair's_order": {"agree": 1, "disagree": 0}}, "RPBE against r²SCAN": {"on_each_member's_sign": {"agree": 2, "disagree": 0}, "on_each_pair's_order": {"agree": 1, "disagree": 0}, "mean_difference": 0.2, "mean_absolute_difference_as_percent_of_the_mean_size": 3.1, "mean_absolute_difference_in_changes_between_members_as_percent_of_their_mean_size": 16.7}, "PBEsol against r²SCAN": {"on_each_member's_sign": {"agree": 2, "disagree": 0}, "on_each_pair's_order": {"agree": 1, "disagree": 0}, "mean_difference": 0.505, "mean_absolute_difference_as_percent_of_the_mean_size": 7.7, "mean_absolute_difference_in_changes_between_members_as_percent_of_their_mean_size": 37.5}}}, {"quantity": "Cl 2p3/2 binding energy from the Fermi level, in eV", "methods_and_checks": ["Plane-wave PAW DFT in VASP 6.6.1, as the difference of total energies with and without a core hole, corrected on a surface for the hole's periodic images. Each functional takes the same structure, which r²SCAN+rVV10 in our DFT code relaxed, mostly from a learned potential's proposal. Each element's binding energies are tied to one measured line, so the functionals' agreement on their size shows little, and it's their changes between members that test them. The runs have a frozen core, and on our test molecules r²SCAN's 2p shifts of Al, Si, P and S were on average 6 to 7% larger than all-electron PySCF's, by up to 0.6 eV, and some metals' were off by as large a share or more. A small shift whose initial- and final-state parts nearly cancel can be off by a larger one. A member with unlike atoms of an element gives the sort that its note names. Unless the quantity names an element, that atom can be of another element from one member to the next, as the one that binds comes first. Outside metals each face has its own zero, its vacuum level, so a change of binding energy between faces includes that of their potentials, and spectra wouldn't show it as it stands. Members can differ in their site and coverage, and their own records have the known errors."], "members": [{"member": "bare Mo(110)", "note": "2p3/2 of Cl, bonded to 3 Mo of the surface; its sort is unchecked against measurements", "r²SCAN": 199.4, "RPBE": 199.42, "PBEsol": 199.46}, {"member": "bare W(110)", "note": "2p3/2 of Cl, bonded to 3 W of the surface; its sort is unchecked against measurements", "r²SCAN": 199.46, "RPBE": 199.5, "PBEsol": 199.54}], "agreement": {"margin": 0.1, "all methods": {"on_each_member's_sign": {"agree": 2, "disagree": 0}, "on_each_pair's_order": {"agree": 0, "disagree": 0, "too_close_to_tell": 1}}, "RPBE against r²SCAN": {"on_each_member's_sign": {"agree": 2, "disagree": 0}, "on_each_pair's_order": {"agree": 0, "disagree": 0, "too_close_to_tell": 1}, "mean_difference": 0.03, "mean_absolute_difference_as_percent_of_the_mean_size": 0.0, "mean_absolute_difference_in_changes_between_members_as_percent_of_their_mean_size": null}, "PBEsol against r²SCAN": {"on_each_member's_sign": {"agree": 2, "disagree": 0}, "on_each_pair's_order": {"agree": 0, "disagree": 0, "too_close_to_tell": 1}, "mean_difference": 0.07, "mean_absolute_difference_as_percent_of_the_mean_size": 0.0, "mean_absolute_difference_in_changes_between_members_as_percent_of_their_mean_size": null}}}, {"quantity": "shift from free NbCl5's Cl bonded to Nb, in eV", "methods_and_checks": ["Plane-wave PAW DFT in VASP 6.6.1, as the difference of total energies with and without a core hole, corrected on a surface for the hole's periodic images. Each functional takes the same structure, which r²SCAN+rVV10 in our DFT code relaxed, mostly from a learned potential's proposal. Each element's binding energies are tied to one measured line, so the functionals' agreement on their size shows little, and it's their changes between members that test them. The runs have a frozen core, and on our test molecules r²SCAN's 2p shifts of Al, Si, P and S were on average 6 to 7% larger than all-electron PySCF's, by up to 0.6 eV, and some metals' were off by as large a share or more. A small shift whose initial- and final-state parts nearly cancel can be off by a larger one. A member with unlike atoms of an element gives the sort that its note names. Unless the quantity names an element, that atom can be of another element from one member to the next, as the one that binds comes first. Outside metals each face has its own zero, its vacuum level, so a change of binding energy between faces includes that of their potentials, and spectra wouldn't show it as it stands. Members can differ in their site and coverage, and their own records have the known errors."], "members": [{"member": "bare Mo(110)", "note": "2p3/2 of Cl, bonded to 3 Mo of the surface; counted from free NbCl5's Cl bonded to Nb (the mean of 5 such atoms, at 205.83 eV in r²SCAN, which lie from 205.43 to 206.10); its sort is unchecked against measurements", "r²SCAN": -1.79, "RPBE": -1.85, "PBEsol": -1.63}, {"member": "bare W(110)", "note": "2p3/2 of Cl, bonded to 3 W of the surface; counted from free NbCl5's Cl bonded to Nb (the mean of 5 such atoms, at 205.83 eV in r²SCAN, which lie from 205.43 to 206.10); its sort is unchecked against measurements", "r²SCAN": -1.46, "RPBE": -1.54, "PBEsol": -1.38}], "agreement": {"margin": 0.1, "all methods": {"on_each_member's_sign": {"agree": 2, "disagree": 0}, "on_each_pair's_order": {"agree": 1, "disagree": 0}}, "RPBE against r²SCAN": {"on_each_member's_sign": {"agree": 2, "disagree": 0}, "on_each_pair's_order": {"agree": 1, "disagree": 0}, "mean_difference": -0.07, "mean_absolute_difference_as_percent_of_the_mean_size": 4.3, "mean_absolute_difference_in_changes_between_members_as_percent_of_their_mean_size": 6.1}, "PBEsol against r²SCAN": {"on_each_member's_sign": {"agree": 2, "disagree": 0}, "on_each_pair's_order": {"agree": 1, "disagree": 0}, "mean_difference": 0.12, "mean_absolute_difference_as_percent_of_the_mean_size": 7.4, "mean_absolute_difference_in_changes_between_members_as_percent_of_their_mean_size": 24.2}}}, {"quantity": "shift from the substrate's own line, of a surface atom that the species has changed, in eV", "methods_and_checks": ["Plane-wave PAW DFT in VASP 6.6.1, as the difference of total energies with and without a core hole, corrected on a surface for the hole's periodic images. Each functional takes the same structure, which r²SCAN+rVV10 in our DFT code relaxed, mostly from a learned potential's proposal. Each element's binding energies are tied to one measured line, so the functionals' agreement on their size shows little, and it's their changes between members that test them. The runs have a frozen core, and on our test molecules r²SCAN's 2p shifts of Al, Si, P and S were on average 6 to 7% larger than all-electron PySCF's, by up to 0.6 eV, and some metals' were off by as large a share or more. A small shift whose initial- and final-state parts nearly cancel can be off by a larger one. A member with unlike atoms of an element gives the sort that its note names. Unless the quantity names an element, that atom can be of another element from one member to the next, as the one that binds comes first. Outside metals each face has its own zero, its vacuum level, so a change of binding energy between faces includes that of their potentials, and spectra wouldn't show it as it stands. Members can differ in their site and coverage, and their own records have the known errors."], "members": [{"member": "bare Mo(110)", "note": "3d5/2 of surface Mo bonded to 10 Mo, and to Cl of the species; its sort is unchecked against measurements", "r²SCAN": -0.15, "RPBE": -0.17, "PBEsol": -0.16}, {"member": "bare W(110)", "note": "4f7/2 of surface W bonded to 10 W, and to Cl of the species; its sort is unchecked against measurements", "r²SCAN": -0.13, "RPBE": -0.13, "PBEsol": -0.11}], "agreement": {"margin": 0.1, "all methods": {"on_each_member's_sign": {"agree": 2, "disagree": 0}, "on_each_pair's_order": {"agree": 0, "disagree": 0, "too_close_to_tell": 1}}, "RPBE against r²SCAN": {"on_each_member's_sign": {"agree": 2, "disagree": 0}, "on_each_pair's_order": {"agree": 0, "disagree": 0, "too_close_to_tell": 1}, "mean_difference": -0.01, "mean_absolute_difference_as_percent_of_the_mean_size": 7.1, "mean_absolute_difference_in_changes_between_members_as_percent_of_their_mean_size": null}, "PBEsol against r²SCAN": {"on_each_member's_sign": {"agree": 2, "disagree": 0}, "on_each_pair's_order": {"agree": 0, "disagree": 0, "too_close_to_tell": 1}, "mean_difference": 0.005, "mean_absolute_difference_as_percent_of_the_mean_size": 10.7, "mean_absolute_difference_in_changes_between_members_as_percent_of_their_mean_size": null}}}]}